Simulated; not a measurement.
{"title": "A matched pair for the selective deposition of Ru: Ru(acac)₃, with SiMe₂(NMe₂)₂ as the inhibitor, on Ru(0001) and on SiO₂", "precursor": "Ru(acac)₃ [tris(acetylacetonato)ruthenium]", "inhibitor": "SiMe₂(NMe₂)₂ [bis(dimethylamino)dimethylsilane]", "co-reactant": "H₂ [hydrogen]", "series": ["Selective deposition: each precursor, after SiMe₂(NMe₂)₂ [bis(dimethylamino)dimethylsilane], on two surfaces. The first is bare Ru(0001), and the second is amorphous SiO₂ with 4.1 OH per nm²", "Selective deposition: Ru(acac)₃ [tris(acetylacetonato)ruthenium], after each inhibitor, on two surfaces. The first is bare Ru(0001), and the second is amorphous SiO₂ with 4.1 OH per nm²"], "method": "Plane-wave PAW DFT, on periodic slabs. Learned potentials quenched any glass and proposed the poses and paths, and r²SCAN+rVV10 refined the lowest, so it gives the structures, bond lengths and charges. The other functionals' energies are single points on those structures, with hybrids only where the slab has a gap. A lower pose or path may exist, and only a few sorts of first reaction were searched. On a layer those were up to three sorts at what is left of the surface, and one attack on the inhibitor.", "known_errors": "Such calculations failed our test of whether they predict a measured selectivity. A kinetic rule, which we fixed beforehand, turned their energies into a call of growth on one surface, on the other, or with no selectivity. It was right for 22 of 50 published cases (44%), where always saying “no selectivity” is right for 25. Of the 25 selective cases it got 6 and had 3 backwards, and it called 9 of the other 25 selective. Where all the functionals agreed it was right for 19 of 38. On 24 further cases it got 11, as does that same guess. This tests the slabs, the energies and that rule together, and says nothing of any one energy's accuracy. The simpler comparisons of rates that are given here weren't tested themselves, and neither they nor the methods' agreement should be read as a forecast of whether or where a film grows. Each surface is one small, ideal patch, which is taken to stay as it is. A rate is that of the most reactive site that was found, however scarce, so a face with few such sites can seem as reactive as one with many. Steps, grain boundaries, dirt, later reactions, the precursor's decomposition in the gas and the growth of nuclei are left out, so a ratio of first steps' rates isn't a film's selectivity. This method's transition states missed our check against measurements: r²SCAN+rVV10 put 18 of 19, mostly of small molecules on silicon and metals, lower against the gas than experiments do, and was off by 0.38 eV on average (76% of their mean size, or 3.7 decades in a rate at 250 °C), and rev-vdW-DF2 by 0.30 eV (59%). A second check judged r²SCAN+rVV10's mean errors by pass marks that we fixed beforehand. Its measurements are mostly of small molecules, and its desorptions mostly of weakly bound ones, near 200 K. The 55 free-energy barriers to desorption from metals were 22% off, mostly too high, which passes, but is no better than guessing one value for all (rev-vdW-DF2 was 30% off, mostly too low, and misses). Without Au and Ag r²SCAN+rVV10's error is 32%, which would miss. The 31 on bare oxides and graphite were 18% off, which passes (rev-vdW-DF2 was 29% off, and misses). The 20 prefactors of desorption were 1.5 decades off, mostly too high, which only just passes, but is no better than guessing one value for all. The 16 free-energy barriers to a first reaction on metals were 26% off, mostly too low, which misses (rev-vdW-DF2 was 26% off, mostly too low, and misses). The 14 free-energy barriers to a layer's decomposition on metals were 51% off, mostly too high, which misses, and is no better than guessing one value for all (rev-vdW-DF2 was 50% off, and misses). The worst was four times too high, in a perfect layer that left its fragments no free site, and 3 more layers gave no value. The 10 chances that a precursor reacts at a collision were 4.2 decades off, too high in 8, which misses, and is no better than guessing one value for all (rev-vdW-DF2 was 4.0 decades off, too high in 8, and misses). About half of those references are our estimates from the dose that saturates a face, whereas the calculation is for its best site. The 12 chances that H₂ or CH₄ reacts at a collision with a metal were 1.6 decades off, too high in 12, which passes (rev-vdW-DF2 was 1.0 decades off, too high in 10, and passes). The 43 full layers' densities were 27% off, which misses. On metals the outcome was right for 42 of 43 molecules that react on heating, and 18 of 27 that leave whole, which misses. Another 5 of its slowest cases hadn't ended. No rate was checked for a precursor of Mo, Ru or Hf, on a native oxide, or for any precursor on a layer. The SiO₂ slab isn't in its lowest form. The values here count from the slab as it was prepared, unless they say otherwise.", "definitions": "Energies are electronic ones, in eV, with no zero-point term. A binding energy, a top and a reaction energy count from the surface and the molecule apart, and are negative where they lie lower. A reaction's top is its highest saddle, or what stands in for one, and its products may lie higher still. Its barrier is that top above the whole molecule's bound state, as it's given. No barrier was searched between that state and the gas or a path's start, so the desorption barrier is taken as the binding's size. A reaction's values are those of the site where its path was followed, and its product may lie lower at another. A table of the fastest reaction's rates takes each method's own fastest at each temperature. But on a layer each reaction's way in from the gas was followed too, and gives the top where it's the harder step. A layer's loss counts from the intact layer, with any co-reactant apart. It's that of one of the better-held molecules, so a weaker one may go sooner, and the last ones later. A method that has no value for it is given r²SCAN+rVV10's in the fates. Those and the uptakes are a freshly dosed layer's, before any co-reactant. A star marks what is bound to the surface, and ·H a molecule or ligand that has taken up a hydrogen.", "rates": {"about": "Rates are by transition-state theory, from each named method's energies on r²SCAN+rVV10's structures, with a value for each temperature. The spread is the range of the methods' logarithms. rev-vdW-DF2 and optB88-vdW are close kin, so their agreement shows little. Gases are ideal, with their translation, rigid rotation, symmetry number and spin. Calculated vibrations are r²SCAN+rVV10's harmonic ones, of the whole molecule and of the surface's light atoms that it engages. A small imaginary one counts as real, and any under 50 cm⁻¹ is raised to that. Estimated vibrations come from a rule of ours, which turns a gas's rigid motions into soft vibrations and is fitted to calculated ones, so their prefactors are only typical ones. On 919 calculated states, most of them outside that fit, it misses the free energy's thermal part by 12% on average (about 13-fold in a rate at 280 °C), and by far more with bulky ligands, so it's shifted to match a like calculated state where there is one. For a bulky precursor that is bonded or reacting on an insulator's layer, that shift instead comes from fits of ours to how tightly its structure is held, made on about 4,000 calculated states. With each face left out in turn, they miss those states' thermal part by 5% on average (about threefold in a rate at 250 °C). They're less sure in the most crowded states, and at a top that is no saddle. On a conductor's layer the same fits are used, and are less sure, since they were made on insulators. They're corrected there by half of their mean miss on the clean face, for that precursor or else for others. Every site is taken to cover 0.2 nm², to match the calculated one, to ignore its neighbours and to trap each molecule that strikes it while it's empty. Desorption follows from that by detailed balance. “At once” marks a constant over kT/h, about 10¹³ s⁻¹, where this theory fails and no spread is given. A reaction's rate is how fast an unreacted site is converted for good, if that were its only reaction. A product can fall back until its by-product leaves, or until a further step uses it up, which is assumed to take a second. Only the time that a site spends unreacted is counted, so a rate can exceed that step's. A layer's group that leaves as a molecule counts as lost only once it's in the gas. An H atom that splits off an arriving molecule on a metal is assumed not to return. The rate includes the wait for a molecule, so it can't exceed the collisions, and methods that all reach that limit may still differ on the barrier. Tunnelling, other conformers and a weakly bound molecule's free gliding are left out, so the spread isn't the whole error. These are single steps on an ideal face, and not rates of growth.", "celsius": [150, 250, 350], "pressures_Pa": {"precursor": 10, "inhibitor": 100, "co-reactant": 100}}, "surfaces": {"Ru(0001)": {"is": "bare Ru(0001)", "work_function_eV": {"r²SCAN+rVV10": 5.14}}, "SiO₂": {"is": "amorphous SiO₂ with 4.1 OH per nm²", "note": "This is one patch of 1.5 nm² of one glass, whose sites differ from each other and from other patches'. It has strained small rings, and hollows about 5 Å deep.", "slab's_band_edges_from_the_vacuum_eV": {"r²SCAN+rVV10": {"highest_filled": -8.15, "lowest_empty": -1.93}, "HSE06-D3(BJ)": {"highest_filled": -9.09, "lowest_empty": -1.75}}}}, "precursor_on_the_clean_surfaces": {"Ru(0001)": {"cell": "1.57 nm², 100 atoms before the gas, 3×3 k-points and 540 eV", "doubts": ["Some of these results are doubtful; see the notes after them."], "whole_molecule": {"held_by": "3 bonds between its Ru and the face's Ru, 5 bonds between its O and the face's Ru and 4 bonds between its C and the face's Ru", "shortest_distances_Å": {"its Ru to the face's Ru": 2.56, "its O to the face's Ru": 2.08, "its C to the face's Ru": 2.2}, "its_most_stretched_bond": "Ru–O, by 118%", "bader_charge_of_the_bound_molecule_e": -1.38, "binding_energy_eV": {"r²SCAN+rVV10": -4.89, "rev-vdW-DF2": -4.02, "optB88-vdW": -3.92, "spread": "0.97 eV (20%)"}, "vibrations": "calculated", "desorption": {"log10_prefactor_per_second_at_250_C": 22.9, "log10_rate_constant_per_second": {"r²SCAN+rVV10": [-36.3, -24.9, -17.3], "rev-vdW-DF2": [-26.0, -16.6, -10.3], "optB88-vdW": [-24.7, -15.5, -9.4], "spread": [11.6, 9.4, 7.9]}}}, "fastest_reaction_by_r²SCAN+rVV10_at_250_C": {"equation": "Ru(acac)₃ → C₁₅H₂₀O₆Ru* + H*, by C–H scission", "doubts": ["Some of these results are doubtful; see the notes after them."], "sort": "scission of one of its C–H bonds", "lengths_at_its_top_Å": {"C–H, parting": 1.4}, "bader_charge_of_the_gas's_atoms_at_its_end_e": -1.54, "vibrations": "calculated", "log10_prefactor_per_second_at_250_C": 12.4, "notes_on_the_results": {"doubts": ["By r²SCAN+rVV10 at 250 °C its H could return within a second, so its rate holds only if that H is carried off.", "Its reaction energy is that of a lower form of the product, to which no way was calculated."]}}, "other_reactions": [{"equation": "Ru(acac)₃ → Ru(acac)₂* + acac*", "doubts": ["Some of these results are doubtful; see the notes after them."], "notes_on_the_results": {"doubts": ["At 250 °C its product mostly falls back.", "Its saddle is that of one stage of the reaction, and wasn't joined to the reactants and the product, so a higher one may lie on the way.", "On its path the molecule comes near its periodic image, so the values include that contact."]}}], "notes_on_the_results": {"doubts": ["The bound molecule comes within 2.9 Å of its periodic image, so its energy includes that contact.", "The bound molecule has a bond far longer than in the gas (Ru–O, by 118%), so it's only loosely called whole. Its binding, and the barriers that count from it, are those of a molecule that has already opened or partly come apart."]}}, "SiO₂": "It isn't given here."}, "inhibitor_on_the_clean_surfaces": {"Ru(0001)": {"cell": "1.01 nm², 64 atoms before the gas, 3×3 k-points and 510 eV", "whole_molecule": {"held_by": "2 bonds between its N and the face's Ru", "shortest_distances_Å": {"its N to the face's Ru": 2.3}, "its_most_stretched_bond": "Si–N, by 4%", "bader_charge_of_the_bound_molecule_e": 0.05, "binding_energy_eV": {"r²SCAN+rVV10": -2.08, "rev-vdW-DF2": -1.63, "optB88-vdW": -1.66, "spread": "0.45 eV (22%)"}, "vibrations": "calculated", "desorption": {"log10_prefactor_per_second_at_250_C": 20.5, "log10_rate_constant_per_second": {"r²SCAN+rVV10": [-3.6, 1.0, 4.1], "rev-vdW-DF2": [1.7, 5.3, 7.8], "optB88-vdW": [1.4, 5.0, 7.5], "spread": [5.3, 4.3, 3.7]}}}, "fastest_reaction_by_r²SCAN+rVV10_at_250_C": {"equation": "SiMe₂(NMe₂)₂ → C₆H₁₇N₂Si* + H*, by C–H scission", "doubts": ["Some of these results are doubtful; see the notes after them."], "sort": "scission of one of its C–H bonds", "lengths_at_its_top_Å": {"C–H, parting": 1.42}, "bader_charge_of_the_gas's_atoms_at_its_end_e": -0.55, "reaction_energy_eV": {"r²SCAN+rVV10": -2.75, "rev-vdW-DF2": -2.23, "optB88-vdW": -2.15, "spread": "0.60 eV (22%)"}, "vibrations": "calculated", "log10_prefactor_per_second_at_250_C": 12.3, "notes_on_the_results": {"doubts": ["Its reaction energy is that of a lower form of the product, to which no way was calculated."]}}, "other_reactions": [{"equation": "SiMe₂(NMe₂)₂ → SiMe₂(NMe₂)* + NMe₂*", "r²SCAN+rVV10": {"reaction_energy_eV": -2.41}, "notes_on_the_results": {"doubts": ["At 250 °C its product mostly falls back."]}}]}, "SiO₂": {"cell": "1.45 nm², 101 atoms before the gas, 1×1 k-points and 540 eV", "whole_molecule": {"held_by": "2 hydrogen bonds between its N and the face's H", "shortest_distances_Å": {"its N to the face's H": 1.6}, "bader_charge_of_the_bound_molecule_e": 0.17, "binding_energy_eV": {"r²SCAN+rVV10": -1.3, "rev-vdW-DF2": -1.23, "optB88-vdW": -1.45, "HSE06-D3(BJ)": -1.28, "ωB97M-V": -1.21, "spread": "0.24 eV (18%)"}, "vibrations": "calculated", "desorption": {"log10_prefactor_per_second_at_250_C": 20.2, "log10_rate_constant_per_second": {"r²SCAN+rVV10": [5.7, 8.5, 10.3], "rev-vdW-DF2": [6.5, 9.1, 10.9], "optB88-vdW": [3.9, 7.0, 9.1], "HSE06-D3(BJ)": [5.9, 8.6, 10.4], "ωB97M-V": [6.7, 9.3, 11.0], "spread": [2.8, 2.3, 1.9]}}}, "fastest_reaction_by_r²SCAN+rVV10_at_250_C": {"equation": "O–H* + SiMe₂(NMe₂)₂ → O–SiMe₂(NMe₂)* + HNMe₂", "sort": "exchange of its NMe₂ with the face's O–H", "lengths_at_its_top_Å": {"O–H, parting": 1.95, "H–N, forming": 1.02, "Si–O, forming": 2.2}, "desorption_barrier_of_the_by_product_eV": {"r²SCAN+rVV10": 0.41, "rev-vdW-DF2": 0.37, "optB88-vdW": 0.54, "HSE06-D3(BJ)": 0.41, "ωB97M-V": 0.45, "spread": "0.17 eV (41%)"}, "vibrations": "calculated", "log10_prefactor_per_second_at_250_C": 11.3}}}, "inhibitor_layers": {"Ru(0001)": {"form": "a layer of SiC₆H₁₇N₂ from SiMe₂(NMe₂)₂, held by C–Ru and N–Ru bonds (SiMe₂(NMe₂)₂ → SiC₆H₁₇N₂* + ½ H₂)", "molecules_in_the_cell": 3, "molecules_per_nm2": 1.9, "height_Å": 5.5, "bonds_to_the_face": {"C–Ru": {"for_each_molecule": 1.7, "mean_Å": 2.22}, "N–Ru": {"for_each_molecule": 1.3, "mean_Å": 2.29}}, "share_of_the_face_hidden_from_above": 0.93, "widest_opening_from_above_Å": 1.3, "widest_opening_with_one_missing_Å": 5.4, "energy_of_adding_the_first_eV": {"r²SCAN+rVV10": -2.2, "rev-vdW-DF2": -1.79, "optB88-vdW": -1.77, "spread": "0.43 eV (20%)"}, "loss_by_heat": {"equation": "C₆H₁₇N₂Si* → CH₂* + C₅H₁₅N₂Si*", "doubts": ["Only the scission of one of each molecule's Si–C bonds was searched. Its other bonds may part far sooner.", "Some of these results are doubtful; see the notes after them."], "reaction_energy_eV": {"r²SCAN+rVV10": -0.59, "rev-vdW-DF2": -0.53, "optB88-vdW": -0.32, "spread": "0.27 eV (46%)"}, "vibrations": "calculated and estimated", "log10_rate_of_crossing_its_top_per_molecule_per_second": {"r²SCAN+rVV10": [10.8, 11.1, 11.4], "rev-vdW-DF2": [10.8, 11.2, 11.4], "optB88-vdW": [8.9, 9.6, 10.1], "spread": [1.9, 1.6, 1.3]}, "notes_on_the_results": {"doubts": ["By r²SCAN+rVV10 at 250 °C its product mostly falls back, so its rate of crossing is an upper limit on its decomposing by this path.", "In C₆H₁₇N₂Si* → CH₂* + C₅H₁₅N₂Si* nothing was followed to the gas. Its products were reached by no joined path, and may still lie far above their lowest places. So the molecule may decompose nearly as fast as it crosses that top.", "Its reaction energy is that of a lower form of the product, to which no way was calculated."]}}, "loss_by_H₂": {"equation": "C₆H₁₇N₂Si* + H₂ → SiMe₂(NMe₂)₂ + H*", "doubts": ["Some of these results are doubtful; see the notes after them."], "reaction_energy_with_the_by_product_in_the_gas_eV": {"r²SCAN+rVV10": 0.63, "rev-vdW-DF2": 0.38, "optB88-vdW": 0.56, "spread": "0.25 eV (40%)"}, "vibrations": "calculated", "log10_rate_per_molecule_per_second": {"r²SCAN+rVV10": [0.7, 1.6, 2.1], "rev-vdW-DF2": [0.1, 0.9, 1.4], "optB88-vdW": [-0.5, 0.5, 1.1], "spread": [1.2, 1.1, 1.0]}, "notes_on_the_results": {"doubts": ["The layer is crowded, in that its weakest molecule gains 1.4 eV less than a lone one in r²SCAN+rVV10. Any one molecule's loss can relieve that, so a fast loss may only thin the layer."]}}}, "SiO₂": {"form": "a layer of SiC₄H₁₂N from SiMe₂(NMe₂)₂, held by Si–O bonds, in place of some of the face's H (SiMe₂(NMe₂)₂ + H* → SiC₄H₁₂N* + C₂H₇N)", "molecules_in_the_cell": 3, "molecules_per_nm2": 2.1, "height_Å": 3.8, "bonds_to_the_face": {"Si–O": {"for_each_molecule": 1.0, "mean_Å": 1.68}}, "share_of_the_face_hidden_from_above": 0.74, "widest_opening_from_above_Å": 4.0, "widest_opening_with_one_missing_Å": 6.1, "face's_protons_left_in_the_cell": {"O–H": 3}, "energy_of_adding_the_first_eV": {"r²SCAN+rVV10": -1.47, "rev-vdW-DF2": -1.4, "optB88-vdW": -1.56, "HSE06-D3(BJ)": -1.49, "ωB97M-V": -1.41, "spread": "0.16 eV (11%)"}, "loss_by_heat": {"equation": "C₄H₁₂NOSi* + H* → C₄H₁₃NOSi", "doubts": ["Some of these results are doubtful; see the notes after them."], "reaction_energy_with_the_by_product_in_the_gas_eV": {"r²SCAN+rVV10": 2.52, "rev-vdW-DF2": 2.26, "optB88-vdW": 2.59, "HSE06-D3(BJ)": 2.54, "ωB97M-V": 2.56, "spread": "0.33 eV (13%)"}, "vibrations": "calculated", "log10_rate_per_molecule_per_second": {"r²SCAN+rVV10": [-11.2, -6.6, -3.4], "rev-vdW-DF2": [-9.2, -4.9, -2.0], "optB88-vdW": [-10.5, -5.7, -2.6], "HSE06-D3(BJ)": [-10.9, -6.3, -3.2], "ωB97M-V": [-10.9, -6.3, -3.2], "spread": [2.0, 1.7, 1.4]}, "notes_on_the_results": {"doubts": ["Another proposed path, which might be lower, came to nothing in DFT.", "A path with a saddle 0.22 eV lower was passed over, for its poorer product or its other stages.", "The layer is crowded, in that its weakest molecule gains 0.5 eV less than a lone one in r²SCAN+rVV10. Any one molecule's loss can relieve that, so a fast loss may only thin the layer."]}}, "loss_by_H₂": {"equation": "C₄H₁₂NSi* + H₂ → C₄H₁₃NSi + H*", "doubts": ["Some of these results are doubtful; see the notes after them."], "reaction_energy_with_the_by_product_in_the_gas_eV": {"r²SCAN+rVV10": 1.38, "rev-vdW-DF2": 1.21, "optB88-vdW": 1.52, "HSE06-D3(BJ)": 1.34, "ωB97M-V": 1.49, "spread": "0.31 eV (22%)"}, "vibrations": "calculated", "log10_rate_per_molecule_per_second": {"r²SCAN+rVV10": [-27.7, -21.8, -17.7], "rev-vdW-DF2": [-26.4, -20.7, -16.8], "optB88-vdW": [-27.9, -21.9, -17.8], "HSE06-D3(BJ)": [-27.3, -21.4, -17.4], "ωB97M-V": [-30.0, -23.6, -19.2], "spread": [3.6, 2.9, 2.4]}, "notes_on_the_results": {"doubts": ["The layer is crowded, in that its weakest molecule gains 0.5 eV less than a lone one in r²SCAN+rVV10. Any one molecule's loss can relieve that, so a fast loss may only thin the layer."]}}}}, "precursor_on_a_full_layer": {"Ru(0001)": {"note": "These take the layer as given, though r²SCAN+rVV10 doesn't show it to stay at 150 or 250 or 350 °C.", "cell": "1.57 nm², with 178 atoms in the slab and its layer, 2×2 k-points and a cutoff of 540 eV", "whole_molecule": {"held_by": "no bond or hydrogen bond, going by distances", "shortest_distances_Å": {"its H to the face's Ru": 2.77}, "height_of_its_Ru_above_the_undisturbed_layer's_highest_heavy_atom_Å": 1.7, "bader_charge_of_the_bound_molecule_e": -0.31, "binding_energy_eV": {"r²SCAN+rVV10": -1.09, "rev-vdW-DF2": -0.95, "optB88-vdW": -1.43, "spread": "0.48 eV (44%)"}, "vibrations": "estimated", "desorption": {"log10_prefactor_per_second_at_250_C": 19.6, "log10_rate_constant_per_second": {"r²SCAN+rVV10": [8.0, 10.2, 11.7], "rev-vdW-DF2": [9.6, 11.6, 12.8], "optB88-vdW": [3.9, 6.9, 9.0], "spread": [5.7, 4.7, 3.8]}}}, "fastest_reaction_by_r²SCAN+rVV10_at_250_C": {"equation": "Ru(acac)₃ → C₁₅H₂₀O₆Ru* + H*, by C–H scission", "doubts": ["Some of these results are doubtful; see the notes after them."], "sort": "scission of one of its C–H bonds", "lengths_at_its_top_Å": {"C–H, parting": 1.63}, "reaction_energy_eV": {"r²SCAN+rVV10": -1.11, "rev-vdW-DF2": -0.8, "optB88-vdW": -1.14, "spread": "0.34 eV (31%)"}, "vibrations": "estimated", "log10_prefactor_per_second_at_250_C": 9.8, "notes_on_the_results": {"doubts": ["By r²SCAN+rVV10 at 250 °C its H could return within a second, so its rate holds only if that H is carried off."]}}}, "SiO₂": {"cell": "1.45 nm², with 152 atoms in the slab and its layer, 1×1 k-points and a cutoff of 540 eV", "doubts": ["Some of these results are doubtful; see the notes after them."], "whole_molecule": {"held_by": "no bond or hydrogen bond, going by distances", "shortest_distances_Å": {"its O to an inhibitor's H": 2.24}, "height_of_its_Ru_above_the_undisturbed_layer's_highest_heavy_atom_Å": 2.8, "bader_charge_of_the_bound_molecule_e": -0.01, "binding_energy_eV": {"r²SCAN+rVV10": -0.9, "rev-vdW-DF2": -0.82, "optB88-vdW": -1.21, "HSE06-D3(BJ)": -0.94, "spread": "0.39 eV (43%)"}, "vibrations": "estimated", "desorption": {"log10_prefactor_per_second_at_250_C": 19.3, "log10_rate_constant_per_second": {"r²SCAN+rVV10": [9.9, 11.7, 12.9], "rev-vdW-DF2": [10.8, 12.4, "at once"], "optB88-vdW": [6.2, 8.7, 10.4], "HSE06-D3(BJ)": [9.4, 11.3, 12.6], "spread": [4.6, 3.7, null]}}}, "fastest_reaction_by_r²SCAN+rVV10_at_250_C": {"equation": "O–H* + Ru(acac)₃ → O–Ru(acac)₂* + Hacac", "sort": "exchange of its acac with the face's O–H", "lengths_at_its_top_Å": {"O–H, parting": 1.22, "H–O, forming": 1.17, "Ru–O, forming": 2.18}, "desorption_barrier_of_the_by_product_eV": "The products lie under 0.1 eV higher apart than where the path ended, which may be a strained state.", "vibrations": "estimated", "log10_prefactor_per_second_at_250_C": 8.8}, "other_reactions": [{"equation": "O–[C₄H₁₂NSi]* + Ru(acac)₃ → O–Ru(acac)₂* + [C₄H₁₂NSi]acac, where the inhibitor's group is in square brackets", "doubts": ["Its way in between the inhibitors wasn't followed all the way from the gas, and may have a higher point."]}], "notes_on_the_results": {"doubts": ["The bound precursor comes within 2.7 Å of its periodic image, so its energy includes that contact.", "D3's coefficients for Ru switch near these structures, by a step of about 0.12 eV for each such atom, so HSE06-D3(BJ)'s values are less sure."]}}}, "precursor_on_a_layer_with_one_molecule_missing": {"Ru(0001)": {"note": "These take the layer as given, though r²SCAN+rVV10 doesn't show it to stay at 150 or 250 or 350 °C.", "cell": "1.57 nm², with 152 atoms in the slab and its layer, 2×2 k-points and a cutoff of 540 eV", "doubts": ["Some of these results are doubtful; see the notes after them."], "not_searched": ["The products of an attack at the N that anchors the inhibitor, with a ligand going to the face's Ru didn't keep their bonds as DFT relaxed them."], "whole_molecule": {"held_by": "no bond or hydrogen bond, going by distances", "shortest_distances_Å": {"its H to the face's Ru": 2.66}, "height_of_its_Ru_above_the_undisturbed_layer's_highest_heavy_atom_Å": 1.8, "bader_charge_of_the_bound_molecule_e": -0.25, "binding_energy_eV": {"r²SCAN+rVV10": -1.33, "rev-vdW-DF2": -1.19, "optB88-vdW": -1.56, "spread": "0.37 eV (28%)"}, "vibrations": "estimated", "desorption": {"log10_prefactor_per_second_at_250_C": 19.6, "log10_rate_constant_per_second": {"r²SCAN+rVV10": [5.0, 7.8, 9.7], "rev-vdW-DF2": [6.8, 9.2, 10.9], "optB88-vdW": [2.4, 5.7, 7.9], "spread": [4.4, 3.5, 3.0]}}}, "other_reactions": [{"equation": "Ru(acac)₃ → Ru(acac)₂* + acac*", "r²SCAN+rVV10": {"reaction_energy_eV": -1.43}}], "notes_on_the_results": {"doubts": ["The whole precursor also has a lower state between the inhibitors. In r²SCAN+rVV10 it lies at -1.59 eV from the gas, and a held structure on that way in at -0.54. The rates don't wait in it, and so may be too high where it's cool."]}}, "SiO₂": {"cell": "1.45 nm², with 135 atoms in the slab and its layer, 1×1 k-points and a cutoff of 540 eV", "doubts": ["Some of these results are doubtful; see the notes after them."], "whole_molecule": {"held_by": "hydrogen bonding of its O to the face's H", "shortest_distances_Å": {"its O to the face's H": 1.69}, "height_of_its_Ru_above_the_undisturbed_layer's_highest_heavy_atom_Å": -0.1, "bader_charge_of_the_bound_molecule_e": 0.03, "binding_energy_eV": {"r²SCAN+rVV10": -1.21, "rev-vdW-DF2": -1.09, "optB88-vdW": -1.71, "HSE06-D3(BJ)": -1.33, "spread": "0.62 eV (51%)"}, "vibrations": "estimated", "desorption": {"log10_prefactor_per_second_at_250_C": 19.3, "log10_rate_constant_per_second": {"r²SCAN+rVV10": [6.1, 8.7, 10.4], "rev-vdW-DF2": [7.6, 9.9, 11.4], "optB88-vdW": [0.3, 3.9, 6.4], "HSE06-D3(BJ)": [4.8, 7.5, 9.4], "spread": [7.3, 6.0, 5.0]}}}, "fastest_reaction_by_r²SCAN+rVV10_at_250_C": {"equation": "O–H* + Ru(acac)₃ → O–Ru(acac)₂* + Hacac", "sort": "exchange of its acac with the face's O–H", "lengths_at_its_top_Å": {"O–H, parting": 1.02, "H–O, forming": 1.44, "Ru–O, forming": 2.58}, "reaction_energy_with_the_by_product_in_the_gas_eV": {"r²SCAN+rVV10": 0.73, "rev-vdW-DF2": 0.78, "optB88-vdW": 0.35, "HSE06-D3(BJ)": 0.5, "spread": "0.43 eV (59%)"}, "desorption_barrier_of_the_by_product_eV": {"r²SCAN+rVV10": 1.18, "rev-vdW-DF2": 0.99, "optB88-vdW": 1.28, "HSE06-D3(BJ)": 1.07, "spread": "0.29 eV (25%)"}, "vibrations": "calculated and estimated", "log10_prefactor_per_second_at_250_C": 10.6, "notes_on_the_results": {"doubts": ["The search met a form of the layer that lies 0.30 eV below the one that it was given, and its energies count from that."]}}, "other_reactions": [{"equation": "O–[C₄H₁₂NSi]* + Ru(acac)₃ → O–Ru(acac)₂* + [C₄H₁₂NSi]acac, where the inhibitor's group is in square brackets", "r²SCAN+rVV10": {"reaction_energy_with_the_by_product_in_the_gas_eV": 1.7}, "notes_on_the_results": {"doubts": ["The search met a form of the layer that lies 0.30 eV below the one that it was given, and its energies count from that."]}}], "notes_on_the_results": {"doubts": ["The search met a form of the layer that lies 0.30 eV below the one that it was given, and its energies count from that.", "D3's coefficients for Ru switch near these structures, by a step of about 0.12 eV for each such atom, so HSE06-D3(BJ)'s values are less sure."]}}}, "comparison": {"about": "These are calculated steps on ideal slabs, and no forecast of whether or where a film grows, even where the methods agree. A rule that we built on such steps called 22 of 50 published cases of selective deposition rightly (44%), where always saying “no selectivity” gets 25. What follows comes from the same states as the rates above. The precursor's uptake is how often an empty site gains it for at least a second. Where the bound molecule stays that long, every collision is assumed to count, less any that a calculated saddle before that state turns back. Otherwise it's the collisions times the chance of its likeliest reaction that leaves its central atom there. It has a range where a product can fall back or carry that atom off, or where the whole molecule, if it ignored its neighbours, would fill most sites but leaves within a second, as the further step that uses that state up takes a second or no time. Where r²SCAN+rVV10 has a by-product leave within that second, its calculated exit is the further step, and gives no range. By our own criterion the inhibitor stays where a lone molecule takes the layer's form within 100 s at 100 Pa, and then can't return to the gas within a second. A form that loses an H to a metal, or an acidic one to a bare metallic nitride's N or a metal's adsorbed O (whose hop to the metal is assumed), stays instead unless it's over 0.2 eV uphill in free energy, with that H adsorbed or gone as H₂ at 0.1 Pa, and always where we lack the H's energy. The layer is then taken to be complete, unless heat removes one of its molecules, or takes one over the top of a scission on a metal (other than a β hydrogen's), within a second, which may only thin it, and the precursor then has no rate. Nor has it where a form that wouldn't last crosses such a top, or loses one of two fragments other than H, sooner than it returns to the gas. Otherwise, where no form stays the surface is taken to be clean, though a few molecules may still break there, and where only another form does, whose layer wasn't calculated, the precursor has no rate. A layer is full by our own cut-off on what a further molecule gains, and a missing molecule's site is as it was before the inhibitor came. Further bonds, cross-links and reactions of a molecule's leftover ligands are left out, and only a few sorts of loss were searched. A form that has given off a by-product is assumed not to return, though on a hydroxylated oxide it might, by taking a neighbouring OH's proton.", "the_inhibitor's_fate": {"Ru(0001)": {"note": "These leave out a possible way of decomposing, which wasn't searched.", "r²SCAN+rVV10": ["thins or decomposes", "thins or decomposes", "thins or decomposes"], "rev-vdW-DF2": ["thins or decomposes", "thins or decomposes", "thins or decomposes"], "optB88-vdW": ["thins or decomposes", "thins or decomposes", "thins or decomposes"]}, "SiO₂": {"r²SCAN+rVV10": ["stays", "stays", "stays"], "rev-vdW-DF2": ["stays", "stays", "stays"], "optB88-vdW": ["stays", "stays", "stays"], "HSE06-D3(BJ)": ["stays", "stays", "stays"], "ωB97M-V": ["stays", "stays", "stays"]}}, "at_250_C": {"the inhibitor": "By r²SCAN+rVV10, on Ru(0001) the inhibitor thins or decomposes, and on SiO₂ it stays. On Ru(0001) heat breaks up a better-held molecule of the layer in very roughly 10^-11 s (C₆H₁₇N₂Si* → CH₂* + C₅H₁₅N₂Si*, -0.6 eV), though its fragments may rejoin. What that leaves can differ from the calculated gap. On Ru(0001) H₂ removes a better-held molecule of the layer in about 10^-2 s (C₆H₁₇N₂Si* + H₂ → SiMe₂(NMe₂)₂ + H*, +0.6 eV), which may only thin it, as it's crowded. What that leaves can differ from the calculated gap. On SiO₂ one more molecule would still lower the free energy, by up to 0.5 eV, so a real layer may be denser, and may block better. On SiO₂ each of its molecules keeps a reactive group on its Si, whose further reactions are left out."}}, "run_times": {"about": "Measured hours of all the calculations that this pair draws on, most of which other records share. A card is a GPU.", "programs": ["dft", "dft", "PET-MAD-S 1.6.0", "dft-python", "simple-dftd3 1.7"], "r²SCAN+rVV10": {"core_hours": 5977.6}, "rev-vdW-DF2": {"core_hours": 328.0}, "optB88-vdW": {"core_hours": 352.18}, "HSE06-D3(BJ)": {"core_hours": 47.56, "card_hours": 0.07}, "ωB97M-V": {"core_hours": 26.1, "card_hours": 0.1}, "searches, and other runs": {"core_hours": 874.43, "card_hours": 0.22}}}